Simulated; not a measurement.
{"formula": "C8H10O8P2U", "space_group": "P2_1/c", "property": "phonon spectrum", "method": {"name": "harmonic phonons by finite displacements in r²SCAN+rVV10", "program": "The DFT code for the forces and phonopy 4.13 for the interpolation, with our own scripts for the force constants and sums", "known_error": "In our tests of r²SCAN on insulators without moments, the highest optical frequency at Γ, without any longitudinal shift, was typically 1.3% from the measured one (91 crystals) and the entropy at 298 K 1.2% (62), with nine in ten within about 6 and 4%, but one soft polar mode was 30% too low."}, "notes": ["The force constants are from frozen waves at 8 distinct wavevectors, on a superlattice that is at least 12 Å across.", "The LO–TO splitting is from Born charges and ε∞ found by perturbation theory with r²SCAN.", "The optical frequencies at Γ are without the shift of the longitudinal modes.", "The sums over the modes are given whether or not the crystal survives to each temperature, and leave out anharmonicity and thermal expansion.", "An instability between the calculated wavevectors could be missed, as could a weak one to a uniform strain.", "The Debye temperature is that of a Debye spectrum with the same mean frequency, and can lie far from the usual one, which rests on the sound waves.", "The dispersion's lines are in the reciprocal axes of the conventional cell, and run from Γ up to the wave that doubles the primitive cell. A point with * is interpolated, which is least sure for the lowest branches, and can make a real mode imaginary. At ζ = 0 the longitudinal modes have their shift for that direction. Only the lowest and the highest modes are listed, and … stands for the rest.", "Wavevectors q are in the reciprocal axes of the conventional cell.", "The vibrations are calculated without spin–orbit coupling, which can shift them with such heavy atoms.", "The remaining notes are on the crystal's structure and ground state.", "The gap in r²SCAN+rVV10 is typically 20 to 30% too narrow, by our tests.", "With spin–orbit coupling a gap in r²SCAN+rVV10 is usually too narrow, so it needn't be nearer the real one than the gap without."], "caution": "The crystal's structure or ground state is in some doubt; see the notes after the results.", "structure": {"cell": {"a": 10.985, "b": 6.29, "c": 8.98, "beta": 95.02}, "sites": [["U", "2a", 0, 0, 0], ["H", "4e", 0.1569, 0.0524, 0.475], ["H", "4e", 0.3127, 0.1547, 0.8698], ["H", "4e", 0.3453, 0.6615, 0.1669], ["H", "4e", 0.4045, 0.6032, 0.7504], ["H", "4e", 0.4342, 0.1373, 0.5605], ["C", "4e", 0.358, 0.7481, 0.2727], ["C", "4e", 0.3947, 0.0859, 0.9265], ["C", "4e", 0.4301, 0.62, 0.391], ["C", "4e", 0.4638, 0.2037, 0.0341], ["P", "4e", 0.2065, 0.6821, 0.8132], ["O", "4e", 0.0488, 0.23, 0.4746], ["O", "4e", 0.1336, 0.6165, 0.3375], ["O", "4e", 0.1495, 0.5411, 0.6883], ["O", "4e", 0.2247, 0.5489, 0.962]], "relaxed_in": "r²SCAN+rVV10", "starting_structure": "a measured one from the Crystallography Open Database"}, "values": {"has_imaginary_modes": false, "highest_frequency_cm-1": 3197, "optical_frequencies_at_gamma_cm-1": [57, 63, 67, 74, 78, 81, 82, 82, 95, 96, 103, 104, 109, 112, 113, 123, 130, 136, 138, 158, 160, 160, 166, 171, 190, 192, 196, 200, 204, 204, 219, 220, 240, 244, 257, 267, 275, 279, 290, 296, 300, 308, 315, 325, 325, 345, 347, 348, 351, 379, 383, 415, 418, 447, 447, 448, 456, 464, 470, 475, 486, 490, 495, 499, 506, 557, 561, 587, 589, 650, 651, 663, 665, 683, 685, 732, 737, 737, 738, 782, 787, 794, 798, 817, 819, 834, 834, 851, 853, 856, 856, 857, 858, 864, 864, 872, 875, 934, 937, 956, 958, 984, 987, 988, 992, 1028, 1032, 1032, 1037, 1038, 1042, 1055, 1059, 1096, 1110, 1112, 1147, 1151, 1152, 1156, 1159, 1165, 1167, 1172, 1174, 1197, 1201, 1211, 1213, 1218, 1220, 1266, 1267, 1268, 1270, 1338, 1339, 1362, 1363, 1424, 1425, 1430, 1430, 1444, 1447, 1530, 1531, 1596, 1596, 1635, 1637, 3042, 3042, 3043, 3043, 3096, 3096, 3096, 3097, 3150, 3154, 3156, 3157, 3159, 3160, 3167, 3168, 3170, 3171, 3171, 3173], "highest_longitudinal_frequency_at_gamma_cm-1": 3191, "frequencies_at_zone_boundary_cm-1": {"q = (0, 0, 1/2)": [28, 28, 40, 40, 61, 61, 82, 82, 84, 84, 87, 87, 96, 96, 111, 111, 119, 119, 123, 123, 139, 139, 148, 148, 171, 171, 172, 172, 196, 196, 201, 201, 213, 213, 234, 234, 254, 254, 269, 269, 287, 287, 298, 298, 317, 317, 321, 321, 344, 344, 352, 352, 381, 381, 416, 416, 451, 451, 454, 454, 470, 470, 481, 481, 491, 491, 504, 504, 560, 560, 589, 589, 650, 650, 664, 664, 684, 684, 734, 734, 738, 738, 785, 785, 796, 796, 818, 818, 834, 834, 852, 852, 856, 856, 859, 859, 864, 864, 874, 874, 946, 946, 950, 950, 986, 986, 990, 990, 1032, 1032, 1039, 1039, 1046, 1046, 1058, 1058, 1111, 1111, 1131, 1131, 1154, 1154, 1162, 1162, 1169, 1169, 1175, 1175, 1199, 1199, 1211, 1211, 1221, 1221, 1266, 1266, 1270, 1270, 1338, 1338, 1362, 1362, 1426, 1426, 1429, 1429, 1446, 1446, 1531, 1531, 1596, 1596, 1636, 1636, 3042, 3042, 3043, 3043, 3096, 3096, 3096, 3096, 3153, 3153, 3156, 3156, 3159, 3159, 3167, 3167, 3171, 3171, 3173, 3173], "q = (1/2, 0, 0)": [28, 30, 52, 53, 62, 69, 70, 72, 74, 78, 79, 89, 98, 99, 100, 111, 117, 119, 124, 132, 134, 151, 152, 157, 167, 169, 170, 171, 184, 185, 200, 213, 215, 222, 229, 240, 249, 253, 262, 264, 280, 294, 297, 301, 310, 324, 324, 326, 343, 344, 354, 359, 379, 384, 415, 418, 448, 450, 456, 456, 468, 474, 477, 479, 490, 493, 499, 505, 562, 564, 587, 589, 649, 650, 668, 668, 680, 683, 733, 736, 737, 739, 786, 787, 792, 793, 818, 819, 835, 835, 851, 852, 854, 855, 859, 863, 864, 864, 873, 876, 936, 936, 955, 960, 984, 987, 988, 992, 1025, 1034, 1035, 1038, 1040, 1054, 1060, 1085, 1096, 1109, 1112, 1148, 1153, 1154, 1157, 1163, 1165, 1166, 1168, 1177, 1197, 1200, 1211, 1212, 1219, 1221, 1266, 1267, 1268, 1272, 1338, 1339, 1362, 1363, 1424, 1426, 1430, 1430, 1444, 1448, 1530, 1532, 1596, 1596, 1635, 1637, 3042, 3042, 3043, 3043, 3096, 3096, 3096, 3097, 3151, 3155, 3156, 3159, 3160, 3167, 3168, 3170, 3171, 3171, 3173, 3173], "q = (1/2, 0, 1/2)": [35, 35, 40, 40, 48, 48, 72, 72, 86, 86, 94, 94, 98, 98, 106, 106, 113, 113, 122, 122, 138, 138, 149, 149, 171, 171, 183, 183, 190, 190, 207, 207, 214, 214, 241, 241, 255, 255, 260, 260, 283, 283, 299, 299, 317, 317, 325, 325, 344, 344, 353, 353, 381, 381, 416, 416, 444, 444, 457, 457, 470, 470, 486, 486, 492, 492, 498, 498, 565, 565, 587, 587, 650, 650, 668, 668, 681, 681, 735, 735, 737, 737, 786, 786, 794, 794, 818, 818, 834, 834, 852, 852, 856, 856, 860, 860, 865, 865, 874, 874, 945, 945, 952, 952, 985, 985, 990, 990, 1032, 1032, 1040, 1040, 1045, 1045, 1057, 1057, 1110, 1110, 1131, 1131, 1153, 1153, 1162, 1162, 1166, 1166, 1174, 1174, 1199, 1199, 1212, 1212, 1219, 1219, 1267, 1267, 1270, 1270, 1338, 1338, 1362, 1362, 1426, 1426, 1429, 1429, 1446, 1446, 1531, 1531, 1596, 1596, 1636, 1636, 3042, 3042, 3043, 3043, 3096, 3096, 3096, 3096, 3156, 3156, 3156, 3156, 3159, 3159, 3167, 3167, 3171, 3171, 3174, 3174], "q = (1/2, 1/2, 0)": [37, 37, 41, 41, 53, 53, 80, 80, 81, 81, 91, 91, 99, 99, 106, 106, 108, 108, 111, 111, 136, 136, 151, 151, 170, 170, 177, 177, 186, 186, 210, 210, 216, 216, 246, 246, 252, 252, 264, 264, 283, 283, 301, 301, 318, 318, 319, 319, 342, 342, 344, 344, 383, 383, 425, 425, 442, 442, 456, 456, 467, 467, 480, 480, 497, 497, 497, 497, 561, 561, 587, 587, 649, 649, 675, 675, 688, 688, 736, 736, 739, 739, 789, 789, 796, 796, 818, 818, 832, 832, 853, 853, 858, 858, 859, 859, 874, 874, 876, 876, 939, 939, 960, 960, 977, 977, 999, 999, 1029, 1029, 1036, 1036, 1044, 1044, 1051, 1051, 1112, 1112, 1138, 1138, 1152, 1152, 1156, 1156, 1165, 1165, 1172, 1172, 1198, 1198, 1212, 1212, 1221, 1221, 1266, 1266, 1269, 1269, 1339, 1339, 1362, 1362, 1427, 1427, 1429, 1429, 1446, 1446, 1530, 1530, 1596, 1596, 1637, 1637, 3042, 3042, 3043, 3043, 3096, 3096, 3096, 3096, 3151, 3151, 3157, 3157, 3158, 3158, 3169, 3169, 3169, 3169, 3194, 3194], "q = (0, 1/2, 1/2)": [39, 39, 51, 51, 57, 57, 65, 65, 84, 84, 91, 91, 102, 102, 106, 106, 107, 107, 124, 124, 126, 126, 153, 153, 156, 156, 178, 178, 196, 196, 214, 214, 215, 215, 238, 238, 244, 244, 267, 267, 290, 290, 297, 297, 316, 316, 317, 317, 346, 346, 346, 346, 383, 383, 424, 424, 446, 446, 453, 453, 468, 468, 478, 478, 494, 494, 500, 500, 560, 560, 587, 587, 649, 649, 678, 678, 684, 684, 735, 735, 738, 738, 788, 788, 796, 796, 817, 817, 832, 832, 853, 853, 858, 858, 860, 860, 871, 871, 876, 876, 950, 950, 952, 952, 977, 977, 999, 999, 1033, 1033, 1036, 1036, 1041, 1041, 1059, 1059, 1115, 1115, 1125, 1125, 1153, 1153, 1159, 1159, 1164, 1164, 1177, 1177, 1198, 1198, 1215, 1215, 1219, 1219, 1267, 1267, 1268, 1268, 1339, 1339, 1362, 1362, 1426, 1426, 1431, 1431, 1445, 1445, 1530, 1530, 1596, 1596, 1637, 1637, 3042, 3042, 3043, 3043, 3096, 3096, 3096, 3096, 3152, 3152, 3157, 3157, 3158, 3158, 3169, 3169, 3169, 3169, 3191, 3191], "q = (1/2, 1/2, 1/2)": [40, 40, 50, 50, 63, 63, 71, 71, 79, 79, 93, 93, 101, 101, 102, 102, 109, 109, 118, 118, 137, 137, 157, 157, 167, 167, 171, 171, 178, 178, 210, 210, 220, 220, 244, 244, 247, 247, 263, 263, 289, 289, 297, 297, 316, 316, 322, 322, 343, 343, 345, 345, 383, 383, 424, 424, 447, 447, 455, 455, 471, 471, 475, 475, 496, 496, 498, 498, 560, 560, 587, 587, 649, 649, 675, 675, 686, 686, 736, 736, 739, 739, 791, 791, 792, 792, 818, 818, 832, 832, 853, 853, 858, 858, 860, 860, 872, 872, 876, 876, 946, 946, 956, 956, 977, 977, 999, 999, 1031, 1031, 1039, 1039, 1039, 1039, 1060, 1060, 1110, 1110, 1129, 1129, 1153, 1153, 1159, 1159, 1165, 1165, 1175, 1175, 1198, 1198, 1213, 1213, 1221, 1221, 1266, 1266, 1269, 1269, 1339, 1339, 1362, 1362, 1426, 1426, 1431, 1431, 1445, 1445, 1530, 1530, 1596, 1596, 1637, 1637, 3042, 3042, 3042, 3042, 3096, 3096, 3096, 3096, 3152, 3152, 3157, 3157, 3158, 3158, 3169, 3169, 3169, 3169, 3190, 3190], "q = (0, 1/2, 0)": [40, 40, 50, 50, 67, 67, 74, 74, 79, 79, 94, 94, 101, 101, 105, 105, 108, 108, 113, 113, 133, 133, 152, 152, 160, 160, 175, 175, 203, 203, 207, 207, 212, 212, 238, 238, 247, 247, 265, 265, 292, 292, 298, 298, 315, 315, 319, 319, 343, 343, 346, 346, 383, 383, 425, 425, 444, 444, 454, 454, 470, 470, 476, 476, 494, 494, 500, 500, 559, 559, 588, 588, 649, 649, 677, 677, 687, 687, 735, 735, 738, 738, 789, 789, 796, 796, 818, 818, 832, 832, 853, 853, 858, 858, 859, 859, 873, 873, 877, 877, 940, 940, 960, 960, 977, 977, 999, 999, 1030, 1030, 1036, 1036, 1045, 1045, 1052, 1052, 1114, 1114, 1136, 1136, 1152, 1152, 1155, 1155, 1164, 1164, 1176, 1176, 1198, 1198, 1212, 1212, 1221, 1221, 1265, 1265, 1269, 1269, 1339, 1339, 1362, 1362, 1427, 1427, 1430, 1430, 1446, 1446, 1530, 1530, 1596, 1596, 1637, 1637, 3042, 3042, 3043, 3043, 3096, 3096, 3096, 3096, 3151, 3151, 3157, 3157, 3158, 3158, 3169, 3169, 3169, 3169, 3195, 3195]}, "dispersion_cm-1": {"(ζ, 0, 0)": {"ζ = 0": [0, 0, 0, 57, 63, 67, 74, 78, 81, 82, 82, 95, 96, 103, 104, 109, 112, "…", 3170, 3171, 3171, 3173, 3173], "ζ = 1/4*": [19, 21, 34, 54, 63, 68, 71, 74, 78, 81, 84, 89, 99, 101, 103, "…", 3170, 3171, 3171, 3173, 3173], "ζ = 1/2": [28, 30, 52, 53, 62, 69, 70, 72, 74, 78, 79, 89, 98, 99, 100, "…", 3170, 3171, 3171, 3173, 3173]}, "(0, ζ, 0)": {"ζ = 0": [0, 0, 0, 57, 63, 68, 74, 78, 81, 82, 82, 95, 96, 103, 106, 109, 112, "…", 3170, 3171, 3171, 3173, 3191], "ζ = 1/4*": [19, 36, 37, 54, 59, 69, 70, 71, 83, 88, 89, 91, 98, 100, 104, "…", 3168, 3170, 3170, 3185, 3196], "ζ = 1/2": [40, 40, 50, 50, 67, 67, 74, 74, 79, 79, 94, 94, 101, 101, 105, 105, 108, 108, 113, 113, 133, 133, 152, 152, 160, 160, 175, 175, 203, 203, "…", 3157, 3157, 3158, 3158, 3169, 3169, 3169, 3169, 3195, 3195]}, "(0, 0, ζ)": {"ζ = 0": [0, 0, 0, 57, 63, 67, 74, 78, 81, 82, 82, 95, 96, 103, 104, 109, 112, "…", 3168, 3170, 3171, 3171, 3173], "ζ = 1/4*": [17, 20, 33, 52, 55, 62, 78, 81, 82, 83, 86, 91, 99, 103, 106, "…", 3168, 3170, 3171, 3172, 3173], "ζ = 1/2": [28, 28, 40, 40, 61, 61, 82, 82, 84, 84, 87, 87, 96, 96, 111, 111, 119, 119, 123, 123, 139, 139, 148, 148, 171, 171, 172, 172, 196, 196, "…", 3156, 3156, 3159, 3159, 3167, 3167, 3171, 3171, 3173, 3173]}}, "density_of_states": {"bin_width_cm-1": 200, "percent_of_modes": [17, 14, 10, 8, 13, 13, 7, 6, 1, 0, 0, 0, 0, 0, 0, 11]}, "mean_frequency_cm-1": 974, "mean_frequency_by_element_cm-1": {"U": 148, "H": 1640, "C": 848, "P": 603, "O": 462}, "debye_temperature_of_the_mean_frequency_K": 1868, "widest_gap_cm-1": 1404, "branch_groups": [{"branches": 48, "range_cm-1": [0, 333], "kinetic_energy_percent": {"O": 51, "C": 23, "U": 12}}, {"branches": 4, "range_cm-1": [341, 359], "kinetic_energy_percent": {"O": 61, "C": 18, "H": 12}}, {"branches": 2, "range_cm-1": [379, 384], "kinetic_energy_percent": {"C": 50, "H": 45}}, {"branches": 2, "range_cm-1": [415, 425], "kinetic_energy_percent": {"C": 72, "H": 27}}, {"branches": 12, "range_cm-1": [441, 506], "kinetic_energy_percent": {"O": 58, "P": 17, "C": 16}}, {"branches": 2, "range_cm-1": [557, 569], "kinetic_energy_percent": {"C": 36, "P": 24, "H": 20, "O": 19}}, {"branches": 2, "range_cm-1": [587, 590], "kinetic_energy_percent": {"C": 61, "O": 14, "P": 14, "H": 11}}, {"branches": 2, "range_cm-1": [649, 651], "kinetic_energy_percent": {"C": 88, "H": 10}}, {"branches": 4, "range_cm-1": [663, 688], "kinetic_energy_percent": {"H": 88}}, {"branches": 4, "range_cm-1": [732, 739], "kinetic_energy_percent": {"C": 63, "H": 21}}, {"branches": 4, "range_cm-1": [782, 798], "kinetic_energy_percent": {"O": 53, "C": 31, "H": 10}}, {"branches": 2, "range_cm-1": [817, 819], "kinetic_energy_percent": {"C": 60, "H": 26}}, {"branches": 2, "range_cm-1": [832, 835], "kinetic_energy_percent": {"H": 49, "C": 42}}, {"branches": 10, "range_cm-1": [851, 887], "kinetic_energy_percent": {"H": 39, "C": 38, "O": 19}}, {"branches": 4, "range_cm-1": [934, 963], "kinetic_energy_percent": {"O": 60, "P": 28}}, {"branches": 4, "range_cm-1": [977, 999], "kinetic_energy_percent": {"H": 72, "C": 25}}, {"branches": 20, "range_cm-1": [1025, 1178], "kinetic_energy_percent": {"H": 47, "O": 26, "P": 15, "C": 12}}, {"branches": 2, "range_cm-1": [1197, 1201], "kinetic_energy_percent": {"H": 84, "C": 15}}, {"branches": 4, "range_cm-1": [1211, 1222], "kinetic_energy_percent": {"C": 52, "H": 44}}, {"branches": 4, "range_cm-1": [1265, 1272], "kinetic_energy_percent": {"C": 50, "H": 48}}, {"branches": 2, "range_cm-1": [1338, 1339], "kinetic_energy_percent": {"H": 77, "C": 23}}, {"branches": 2, "range_cm-1": [1362, 1363], "kinetic_energy_percent": {"C": 90, "H": 10}}, {"branches": 4, "range_cm-1": [1424, 1431], "kinetic_energy_percent": {"H": 85, "C": 15}}, {"branches": 2, "range_cm-1": [1444, 1448], "kinetic_energy_percent": {"C": 58, "H": 42}}, {"branches": 2, "range_cm-1": [1530, 1532], "kinetic_energy_percent": {"C": 65, "H": 35}}, {"branches": 2, "range_cm-1": [1596, 1596], "kinetic_energy_percent": {"C": 91}}, {"branches": 2, "range_cm-1": [1635, 1637], "kinetic_energy_percent": {"C": 91}}, {"branches": 4, "range_cm-1": [3041, 3043], "kinetic_energy_percent": {"H": 95}}, {"branches": 4, "range_cm-1": [3095, 3097], "kinetic_energy_percent": {"H": 91}}, {"branches": 12, "range_cm-1": [3149, 3197], "kinetic_energy_percent": {"H": 92}}], "zero_point_energy_meV_per_atom": 181.1, "vibrational_free_energy_meV_per_atom": {"50 K": 181, "100 K": 180, "200 K": 173, "298 K": 163, "600 K": 111, "1000 K": 0}, "vibrational_entropy_J_per_K_mol_atoms": {"50 K": 1.3, "100 K": 3.7, "200 K": 8.0, "298 K": 11.8, "600 K": 21.6, "1000 K": 31.2}, "isochoric_heat_capacity_J_per_K_mol_atoms": {"50 K": 2.2, "100 K": 4.6, "200 K": 8.1, "298 K": 11.0, "600 K": 17.0, "1000 K": 20.4}, "isochoric_specific_heat_at_298_K_J_per_g_K": 0.597, "mean_on_site_force_constant_N_per_m": {"U": 774, "H": 224, "C": 771, "P": 932, "O": 342}, "rms_displacement_along_one_axis_at_298_K_Å": {"U": 0.106, "H": 0.199, "C": 0.133, "P": 0.118, "O": 0.15}, "rms_displacement_along_one_axis_at_0_K_Å": {"U": 0.032, "H": 0.137, "C": 0.064, "P": 0.048, "O": 0.069}, "rms_displacement_by_axis_at_298_K_Å": {"U": {"a": 0.098, "b": 0.103, "c": 0.117}, "H": {"a": 0.187, "b": 0.2, "c": 0.213}, "C": {"a": 0.116, "b": 0.139, "c": 0.143}, "P": {"a": 0.105, "b": 0.131, "c": 0.119}, "O": {"a": 0.145, "b": 0.15, "c": 0.157}}}, "ground_state": {"method": "r²SCAN+rVV10", "program": "dft", "energy_above_hull_meV_per_atom": 112, "magnetic_order": "none"}, "notes_on_the_results": {"notes": ["The zone's boundary is listed only where a wave doubles the cell. The softest mode there has 43% of its kinetic energy on U, 28% on O, 15% on C and 11% on P.", "The remaining notes are on the crystal's structure and ground state.", "Its volume ends 5% smaller than in the measured structure from which it began."]}, "run_times": {"this_property": ["r²SCAN+rVV10 single point, 404 runs: from 23 s (58 atoms, 64 k-points) to 4.8 min (116 atoms, 32 k-points) on 16 vCPUs, summing to 8.8 h.", "r²SCAN DFPT permittivity and Born charges with their ground state (58 atoms, 24 k-points, 96-point k-mesh for the field's response in a reduced basis): 5.7 min on 16 vCPUs (Intel Xeon).", "phonopy, phonon spectrum and thermal properties from given force constants (58 atoms): 19 s on 4 vCPUs (AMD EPYC).", "phonopy, phonon density of states from given force constants (58 atoms): 8 s on 4 vCPUs (AMD EPYC).", "phonopy, phonon dispersion from given force constants (58 atoms): 3 s on 4 vCPUs (AMD EPYC).", "Together these used 143 vCPU-hours."]}}